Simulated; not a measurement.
{"formula": "Ca8CuGa2", "space_group": "C2/m", "property": "Bader charges", "method": {"name": "r²SCAN, with Bader's analysis of the density", "program": "our DFT code", "known_error": "In our tests on over 100 crystals, our DFT code's and VASP's mean charges of an element differed by 0.01 e in the median, and by about 0.3 e at most, in perchlorates, where our DFT code's match a calculation with all the electrons."}, "notes": ["Sites are numbered by element in the order of the structure's list, and are given only where an element's atoms differ by 0.05 e or more.", "A Bader charge is not an oxidation state: in a salt it's usually smaller, and in an alloy it also counts how the atoms share the space.", "Our own script averages the atoms' charges, and gives any maximum of the density on a bond between two like atoms of a non-metal or metalloid to those atoms.", "Electrons between the atoms, as in an electride, count as an atom's unless the density has a maximum there."], "structure": {"cell": {"a": 18.745, "b": 5.201, "c": 7.254, "beta": 108.02}, "sites": [["Ca", "4i", 0.0963, 0, 0.4429], ["Ca", "4i", 0.1652, 0, 0.9604], ["Ca", "4i", 0.2936, 0, 0.6893], ["Ca", "4i", 0.4688, 0, 0.2057], ["Cu", "2a", 0, 0, 0], ["Ga", "4i", 0.3171, 0, 0.2925]], "relaxed_in": "r²SCAN", "starting_structure": "a calculated one from the Alexandria database"}, "values": {"mean_charges_e": {"Ca": 1.15, "Cu": -3.18, "Ga": -3.03}, "charges_of_unlike_sites_e": {"Ca1": 1.09, "Ca2": 1.21, "Ca3": 1.17, "Ca4": 1.15}, "mean_basin_volumes_Å3": {"Ca": 19.3, "Cu": 63.6, "Ga": 59.1}}, "ground_state": {"method": "r²SCAN", "program": "our DFT code", "energy_above_hull_meV_per_atom": 42, "magnetic_order": "none"}, "run_times": {"this_property": ["Our DFT code, r²SCAN single point with Bader charges (11 atoms, 315 k-points): 21 s on 16 vCPUs (AMD EPYC)."]}}